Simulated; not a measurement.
{"formula": "CuAl2Cr3S8", "space_group": "R3m", "property": "magnetic ordering temperature, exchange couplings and magnons", "method": {"name": "r²SCAN fit to collinear orders' energies, with a classical Monte Carlo", "program": "The DFT code and UppASD 6.0.2", "known_error": "On insulators in our tests, it came within a quarter of the measured ordering temperature for 8 of 17, and was mostly too high."}, "notes": ["These values belong to the calculated collinear order, which may well not be the real one, and another order would have others.", "The couplings are from the energies of collinear orders, with the relaxed crystal held. 18 runs were made, in cells of up to 28 atoms. The k-meshes have 24 to 50 points.", "The Curie–Weiss temperature is much rougher than an ordering temperature, and can have the wrong sign where couplings compete.", "A coupling's neighbours are the number of such pairs that an atom of its first site has, on average.", "With the same couplings, quantum spins S would have mean-field and Curie–Weiss temperatures (S + 1)/S times as large as these classical ones.", "For Cr, Mn, Fe and Ni, r²SCAN's couplings are about 1.2 to 2.2 times too strong (judging by Alaei et al., arXiv:2504.15764). Classical spins order too low, which partly hides that in the temperature.", "The remaining notes are on the crystal's structure and ground state.", "r²SCAN can choose the wrong magnetic order, or give one to a crystal that really has none."], "caution": "Some of these results are doubtful; see the notes after them.", "values": {"neel_temperature_K": null, "mean_field_temperature_K": null, "curie_weiss_temperature_K": 53, "model_keeps_the_order": null, "magnon_bandwidth_meV": null, "mean_spins_with_what_they_induce_μB": {"Cr": 3.0}, "chief_couplings": [{"pair": "Cr–Cr", "distance_Å": 3.42, "neighbours": 2, "spins": "parallel", "J_meV": 11.7}, {"pair": "Cr–Cr", "distance_Å": 3.59, "neighbours": 2, "spins": "67% opposed", "J_meV": 1.2}, {"pair": "Cr–Cr", "distance_Å": 6.1, "neighbours": 4, "spins": "67% opposed", "J_meV": -0.37}, {"pair": "Cr–Cr", "distance_Å": 7.03, "neighbours": 4, "spins": "67% opposed", "J_meV": -1.3}, {"pair": "Cr–Cr", "distance_Å": 7.03, "neighbours": 8, "spins": "67% opposed", "J_meV": -0.7}]}, "structure": {"cell": {"a": 7.019, "c": 17.247}, "sites": [["Cu", "3a", 0, 0, 0], ["Al", "3a", 0, 0, 0.2509], ["Al", "3a", 0, 0, 0.6333], ["Cr", "9b", 0.1707, 0.8293, 0.4584], ["S", "3a", 0, 0, 0.3826], ["S", "3a", 0, 0, 0.8678], ["S", "9b", 0.1571, 0.8429, 0.713], ["S", "9b", 0.1775, 0.8225, 0.2082]], "relaxed_in": "r²SCAN", "starting_structure": "a calculated one from the Materials Project"}, "ground_state": {"method": "r²SCAN", "program": "dft", "energy_above_hull_meV_per_atom": 0, "magnetic_order": "antiferromagnetic"}, "notes_on_the_results": {"notes": ["They are fitted to E = −Σ J e·e over pairs of unit vectors, so a positive J favours parallel spins. There are 8 couplings, out to 7.0 Å, which take in those of longer bonds. Of the couplings, 1 is too small to tell from none, and taken as none. The fit misses the energies by 0.46 meV per spin, where those energies span 23 meV per spin. With only 7 of the couplings it misses by 0.84, so the others may be standing in for something else, and the results are rough.", "All of one atom's couplings add up to: Cr +26.6 meV. In such a sum each counts as positive where it favours this order. In the model, parallel spins lie 6.4 meV per spin above this order, with the structure held.", "Cooled in UppASD, the model ends in a spiral or canted state, 0.15 meV per spin below this order. That gain is 1.1% of the cooled state's energy. In that state the Cr–Cr pairs at 7.03 Å that are opposed in this order have a mean cosine of 0.00, and the Cr–Cr pairs at 7.03 Å that are parallel in this order have a mean cosine of −0.95. The gain is under twice what the fit misses its own energies by, so it doesn't show which state is really lower.", "In a classical Monte Carlo (UppASD) the cooled state orders at 13 K, against 104 K in mean field. Since that state isn't the collinear order that was calculated, neither of its temperatures is given as a value. Many other orders have almost the same energy, and the order in which the simulated sample began may only be frozen in, so the Monte Carlo's figure is an upper bound.", "The remaining notes are on the crystal's structure and ground state.", "Without a U, the gap in r²SCAN of a compound with moments on an open d shell can be several times too narrow."]}, "run_times": {"this_property": ["r²SCAN single point, 14 runs (28 atoms, spin-polarised): from 12 s to 24 s (both of those: 24 k-points) on 16 vCPUs (AMD EPYC), summing to 4.2 min.", "r²SCAN single point, 4 runs (spin-polarised): from 14 s (14 atoms, 50 k-points) to 43 s (28 atoms, 25 k-points) on 4 vCPUs (AMD EPYC), summing to 97 s.", "UppASD, classical Heisenberg Monte Carlo temperature scan with the model's ground state (6 spins and 60 couplings per cell, supercells of some thousands of spins): 34 s on 16 vCPUs (AMD EPYC).", "Together these used 82 vCPU-minutes."]}}